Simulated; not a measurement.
{"material": "amorphous SiO₂/largely crystalline HfO₂ with an oxide layer of 50% Nb and 50% Ti", "family": "dipole layers between amorphous silica and largely crystalline hafnia", "design": {"dopant": "Nb", "codopant": "Ti", "share": 50}, "added_cations_1e14_per_cm2": {"Nb": 3.63, "Ti": 3.63}, "method": "Learned potentials made this structure. NEP89 quenched the two films, and PET-MAD relaxed them, and then, with every mass set to 25 u, melted the middle of the stack at 5000 K, held it at 3200 K for 4.5 ps, cooled it to 1400 K in 9 ps and then to 100 K, and relaxed it. r²SCAN at 500 eV (PAW, Γ point, dipole correction) then relaxed it for up to 12 steps, towards 0.12 eV/Å. Atoms tagged 0 stayed where the potentials put them, and those tagged 2 moved as one body. The undoped stacks' and crystalline oxides' values were calculated beforehand in the DFT code, with the same PAW files. A threshold shift is the vacuum step of a blank, which is the same stack with a layer of HfO₂, less this stack's.", "check_against_measurements": "This method missed its check: for six elements, differences between mean shifts were 0.32 V off, where 0.25 was allowed and predicting no change gives 0.44. That supports a large change's direction, and not its size. The other quantities are unchecked. No measured shift was compared for Nb. Measured with Ti alone, in other stacks: about +0.25 V for 1 nm of its oxide (Maeng et al., Applied Physics Letters 96, 082905, 2010).", "limits": "There is no silicon channel, gate metal or fixed charge, and the layer was put at the interface by hand. The potentials have no explicit long-range electrostatics. PET-MAD's energies favour large dipoles more than r²SCAN's do, so it probably exaggerates differences between layers. The slab's free faces can set its gap. The melt's height is fixed by an assumed volume for each oxide, which the added thickness mostly repeats.", "note": "This is one small glass. Its step scatters from glass to glass by 0.6 to 1.2 V, depending on the layer, so only the mean of many is a prediction. A state's shares are as the DFT code divides it among the atoms, and another division would give other shares.", "zero_of_the_shifts": "The blank only adds HfO₂ to HfO₂, which should shift nothing, yet its vacuum step lies 0.26 ± 0.05 V from that of the stack with no layer, for an unknown cause. So the zero of these shifts is unsure by about that much, and those from the blank were mostly more negative than the measured ones. This layer's mean shift is negative from the blank and positive from the stack with no layer, so the calculation doesn't show which way it moves a threshold.", "threshold_shift_of_all_cells_V": {"mean": -0.101, "standard_error": 0.06, "cells": 127, "mean_from_the_stack_with_no_layer": 0.162}, "r2SCAN": {"vacuum_step_hafnia_less_silica_eV": -0.903, "slab_gap_eV": 2.91, "highest_filled_state_shares": {"O": 0.89, "Si": 0.0, "Hf": 0.03, "Ti": 0.07, "Nb": 0.0}, "lowest_empty_state_shares": {"O": 0.31, "Si": 0.0, "Hf": 0.02, "Ti": 0.22, "Nb": 0.44}, "threshold_shift_V": -0.704, "largest_force_left_eV_per_angstrom": 0.094, "dopants": {"Nb": {"effective_coordination_number": 4.65, "oxygen_bond_angstrom": 1.908, "share_of_its_oxygens_on_Si": 0.37, "share_of_its_oxygens_on_Hf": 0.37}, "Ti": {"effective_coordination_number": 3.83, "oxygen_bond_angstrom": 1.841, "share_of_its_oxygens_on_Si": 0.38, "share_of_its_oxygens_on_Hf": 0.31}}, "Si_O_Si_bridges": 41, "oxygens_on_one_Si": 13, "O_O_bonds": 0}, "structure_from_the_learned_potentials": {"cell_angstrom": [10.5, 10.5, 29.0], "elements": "O O O Si O Si O Si O O O Si Si O Si O Si O O Si O O O Si Si O O O Si Si O Si O Si O Si O Si O Si O O Si O Si O O O O Si O O O O O O O O O O Si O Si O Si O O O O O Si O Hf Hf O Hf O O O O O O Hf O Hf Hf O Hf O Hf O O O O O Hf Hf Hf O O Hf O Hf O O O O Hf Hf O O O Hf O O O Hf O O Hf O O O Hf O O O O O O Hf O Hf O O O Hf O O Hf O O Hf O Ti O O O O O O O O O O O Ti Nb O O Nb O O O O Nb Ti Ti Nb O", "tags": "11101001101000111110100100000011100101010110010010110101001111001000111022211212212212111122111211121212112121212212112221222121211121221212122111111111111111111111111111", "positions_angstrom": [[2.529, 6.032, 9.9], [3.838, 1.946, 11.747], [4.656, 0.365, 9.733], [3.048, 6.274, 8.36], [5.474, 5.55, 9.715], [3.704, 4.766, 5.895], [3.866, 1.414, 7.405], [4.718, 0.681, 11.313], [10.084, 10.128, 9.459], [5.513, 8.206, 5.28], [8.389, 7.093, 10.816], [8.765, 9.824, 6.213], [5.03, 0.634, 8.222], [2.208, 0.648, 5.456], [2.297, 9.81, 11.678], [6.263, 1.044, 11.724], [5.572, 7.0, 8.926], [7.832, 9.628, 10.465], [8.213, 1.568, 9.914], [8.962, 6.721, 6.404], [5.708, 6.023, 12.349], [8.94, 5.704, 7.684], [10.147, 10.12, 5.368], [5.327, 4.93, 11.236], [7.987, 1.631, 8.199], [7.657, 6.452, 5.433], [0.04, 3.918, 8.841], [5.44, 9.821, 7.331], [5.764, 9.775, 5.724], [8.961, 4.293, 8.48], [0.035, 5.772, 11.266], [7.24, 2.308, 11.384], [1.14, 1.582, 8.341], [3.611, 1.467, 5.805], [2.461, 5.691, 5.292], [7.283, 8.249, 11.053], [8.666, 0.412, 7.403], [8.907, 5.618, 11.174], [1.766, 6.825, 7.539], [1.025, 0.057, 8.883], [6.324, 6.992, 7.478], [8.398, 4.6, 9.973], [2.83, 3.178, 11.518], [6.371, 1.542, 8.272], [6.106, 6.777, 5.872], [9.56, 0.253, 12.055], [8.414, 3.063, 7.55], [5.112, 5.533, 5.469], [3.918, 9.918, 11.968], [1.471, 6.856, 5.93], [6.081, 8.03, 10.013], [2.037, 10.246, 10.118], [4.819, 0.511, 5.128], [3.789, 4.511, 11.658], [8.879, 8.308, 6.809], [7.738, 6.398, 14.646], [3.632, 4.993, 7.515], [3.628, 3.132, 5.482], [2.11, 5.957, 13.373], [0.148, 2.033, 10.599], [9.057, 0.122, 10.561], [6.836, 8.364, 12.579], [1.202, 9.896, 5.875], [1.726, 8.403, 5.395], [8.645, 5.091, 14.164], [1.096, 9.805, 7.479], [4.09, 7.516, 8.558], [7.354, 10.024, 5.396], [8.299, 5.084, 12.551], [2.401, 3.229, 9.94], [0.959, 2.762, 9.423], [10.402, 6.494, 5.662], [4.23, 9.369, 23.438], [9.486, 9.364, 23.45], [5.376, 0.616, 23.872], [3.382, 9.268, 19.716], [10.14, 6.204, 18.784], [0.45, 2.364, 22.053], [5.172, 3.838, 16.412], [5.702, 5.868, 22.053], [5.372, 4.118, 23.867], [4.404, 7.631, 20.091], [4.226, 5.865, 23.437], [8.232, 2.364, 21.867], [5.826, 0.68, 18.516], [1.568, 0.616, 22.335], [6.99, 4.147, 20.189], [0.954, 7.591, 18.042], [4.334, 0.576, 20.012], [8.399, 5.797, 19.698], [0.453, 9.365, 22.055], [8.228, 5.867, 21.866], [1.735, 0.701, 20.057], [9.626, 4.039, 19.927], [2.068, 4.062, 20.163], [1.562, 7.614, 22.331], [6.226, 4.105, 18.222], [3.088, 2.216, 19.801], [7.266, 9.906, 18.075], [2.936, 0.62, 23.81], [0.476, 0.363, 18.404], [0.13, 7.61, 23.865], [3.282, 6.069, 19.797], [5.372, 7.616, 23.868], [4.643, 5.424, 18.389], [7.038, 0.664, 20.259], [8.19, 0.616, 23.828], [4.2, 9.249, 16.236], [4.227, 2.365, 23.44], [7.581, 5.451, 17.95], [2.975, 5.862, 21.848], [9.569, 0.582, 19.897], [1.564, 4.114, 22.333], [2.981, 9.376, 21.85], [4.653, 2.663, 18.629], [5.708, 9.369, 22.058], [8.552, 2.31, 19.714], [8.382, 3.78, 15.032], [2.933, 4.117, 23.806], [9.484, 2.361, 23.45], [0.447, 5.863, 22.05], [7.567, 7.604, 20.148], [8.187, 7.616, 23.823], [6.818, 4.116, 22.349], [0.129, 4.113, 23.867], [7.208, 2.32, 18.21], [2.98, 2.363, 21.849], [2.208, 2.594, 17.933], [2.933, 7.618, 23.8], [10.031, 2.324, 18.092], [8.276, 9.443, 19.63], [0.251, 4.336, 16.504], [9.482, 5.862, 23.449], [4.728, 9.437, 18.156], [8.186, 4.115, 23.823], [8.236, 9.373, 21.867], [0.597, 4.248, 18.483], [0.134, 0.613, 23.87], [1.843, 7.632, 20.098], [6.822, 0.617, 22.352], [2.04, 9.416, 18.111], [5.706, 2.366, 22.059], [6.817, 7.617, 22.35], [3.514, 7.444, 16.683], [4.074, 5.734, 16.512], [2.674, 9.754, 15.052], [5.582, 8.61, 14.982], [2.045, 5.796, 18.222], [0.804, 7.072, 16.125], [1.527, 0.287, 12.752], [10.482, 1.92, 14.287], [8.381, 1.212, 16.016], [1.52, 3.145, 12.433], [5.012, 6.039, 14.988], [10.203, 5.472, 14.148], [4.573, 0.972, 16.652], [10.332, 1.935, 12.417], [6.167, 7.12, 13.96], [2.838, 2.071, 15.018], [2.792, 4.595, 15.921], [1.601, 0.737, 14.746], [6.242, 3.555, 11.174], [1.843, 8.241, 11.779], [8.537, 2.568, 12.262], [0.669, 0.624, 16.36], [1.775, 6.357, 11.671], [1.069, 5.514, 15.316], [9.44, 2.424, 15.933], [3.716, 2.681, 16.634], [9.999, 9.03, 18.504]]}, "structure_after_r2SCAN": {"cell_angstrom": [10.5, 10.5, 29.0], "elements": "O O O Si O Si O Si O O O Si Si O Si O Si O O Si O O O Si Si O O O Si Si O Si O Si O Si O Si O Si O O Si O Si O O O O Si O O O O O O O O O O Si O Si O Si O O O O O Si O Hf Hf O Hf O O O O O O Hf O Hf Hf O Hf O Hf O O O O O Hf Hf Hf O O Hf O Hf O O O O Hf Hf O O O Hf O O O Hf O O Hf O O O Hf O O O O O O Hf O Hf O O O Hf O O Hf O O Hf O Ti O O O O O O O O O O O Ti Nb O O Nb O O O O Nb Ti Ti Nb O", "tags": "11101001101000111110100100000011100101010110010010110101001111001000111022211212212212111122111211121212112121212212112221222121211121221212122111111111111111111111111111", "positions_angstrom": [[2.564, 5.987, 9.892], [3.854, 1.883, 11.705], [4.689, 0.327, 9.723], [3.048, 6.274, 8.36], [5.513, 5.519, 9.658], [3.704, 4.766, 5.895], [3.866, 1.414, 7.405], [4.764, 0.635, 11.3], [10.132, 10.121, 9.46], [5.513, 8.206, 5.28], [8.406, 7.061, 10.829], [8.765, 9.824, 6.213], [5.03, 0.634, 8.222], [2.208, 0.648, 5.456], [2.357, 9.786, 11.605], [6.302, 0.992, 11.722], [5.575, 6.983, 8.919], [7.886, 9.594, 10.409], [8.238, 1.541, 9.911], [8.962, 6.721, 6.404], [5.897, 5.957, 12.266], [8.94, 5.704, 7.684], [10.147, 10.12, 5.368], [5.43, 4.88, 11.18], [7.987, 1.631, 8.199], [7.657, 6.452, 5.433], [0.04, 3.918, 8.841], [5.44, 9.821, 7.331], [5.764, 9.775, 5.724], [8.961, 4.293, 8.48], [0.058, 5.755, 11.196], [7.287, 2.248, 11.384], [1.135, 1.595, 8.327], [3.611, 1.467, 5.805], [2.461, 5.691, 5.292], [7.311, 8.232, 11.009], [8.666, 0.412, 7.403], [8.932, 5.589, 11.177], [1.766, 6.825, 7.539], [1.052, 0.071, 8.869], [6.324, 6.992, 7.478], [8.407, 4.593, 9.974], [2.904, 3.164, 11.472], [6.371, 1.542, 8.272], [6.106, 6.777, 5.872], [9.6, 0.213, 12.051], [8.414, 3.063, 7.55], [5.112, 5.533, 5.469], [3.971, 9.848, 11.918], [1.471, 6.856, 5.93], [6.095, 8.017, 9.991], [2.105, 10.232, 10.053], [4.819, 0.511, 5.128], [3.916, 4.442, 11.588], [8.879, 8.308, 6.809], [7.714, 6.304, 14.668], [3.632, 4.993, 7.515], [3.628, 3.132, 5.482], [2.266, 5.845, 13.216], [0.174, 2.032, 10.603], [9.097, 0.098, 10.556], [6.86, 8.404, 12.523], [1.202, 9.896, 5.875], [1.726, 8.403, 5.395], [8.784, 5.139, 14.197], [1.096, 9.805, 7.479], [4.09, 7.516, 8.558], [7.354, 10.024, 5.396], [8.45, 5.023, 12.587], [2.435, 3.217, 9.9], [0.973, 2.768, 9.424], [10.402, 6.494, 5.662], [5.053, 9.47, 23.138], [10.31, 9.465, 23.15], [6.2, 0.717, 23.572], [4.213, 9.384, 19.439], [10.954, 6.296, 18.504], [1.273, 2.465, 21.754], [5.692, 3.987, 16.046], [6.525, 5.969, 21.753], [6.196, 4.22, 23.568], [5.205, 7.727, 19.854], [5.049, 5.966, 23.138], [9.056, 2.465, 21.567], [6.626, 0.756, 18.144], [2.391, 0.717, 22.036], [7.757, 4.225, 19.816], [1.796, 7.698, 17.728], [5.158, 0.701, 19.674], [9.167, 5.895, 19.371], [1.276, 9.467, 21.755], [9.051, 5.968, 21.567], [2.561, 0.768, 19.852], [10.384, 4.127, 19.642], [2.858, 4.156, 19.876], [2.386, 7.716, 22.032], [6.956, 4.249, 17.748], [3.884, 2.309, 19.516], [8.106, 10.004, 17.801], [3.76, 0.722, 23.511], [1.259, 0.531, 18.206], [0.953, 7.711, 23.566], [4.07, 6.19, 19.522], [6.195, 7.717, 23.569], [5.371, 5.56, 18.066], [7.812, 0.807, 19.927], [9.014, 0.717, 23.529], [4.551, 9.42, 16.163], [5.05, 2.466, 23.14], [8.313, 5.612, 17.637], [3.798, 5.963, 21.549], [10.354, 0.71, 19.679], [2.387, 4.215, 22.033], [3.804, 9.478, 21.55], [5.364, 2.835, 18.277], [6.531, 9.47, 21.759], [9.246, 2.421, 19.417], [8.631, 3.824, 15.095], [3.756, 4.218, 23.506], [10.308, 2.462, 23.15], [1.271, 5.964, 21.75], [8.384, 7.705, 19.862], [9.01, 7.718, 23.524], [7.641, 4.218, 22.049], [0.952, 4.214, 23.568], [7.965, 2.468, 17.786], [3.803, 2.465, 21.55], [2.823, 2.487, 17.721], [3.756, 7.719, 23.501], [10.647, 2.359, 17.825], [9.118, 9.539, 19.348], [0.69, 4.372, 16.303], [10.305, 5.963, 23.149], [5.562, 9.512, 17.893], [9.01, 4.216, 23.523], [9.06, 9.475, 21.568], [1.303, 4.298, 18.196], [0.957, 0.714, 23.57], [2.66, 7.74, 19.742], [7.645, 0.718, 22.053], [2.877, 9.685, 17.786], [6.53, 2.467, 21.76], [7.64, 7.718, 22.05], [3.884, 7.624, 16.86], [4.315, 5.815, 16.441], [3.069, 9.84, 14.822], [5.878, 8.651, 14.938], [2.809, 5.777, 17.921], [1.468, 7.043, 15.855], [1.592, 0.276, 12.654], [10.764, 2.002, 14.231], [8.642, 1.103, 15.639], [1.606, 3.164, 12.399], [4.822, 6.294, 14.751], [10.275, 5.736, 14.178], [5.149, 1.032, 16.377], [10.377, 1.896, 12.428], [6.251, 7.142, 13.88], [3.286, 2.091, 14.81], [3.211, 4.48, 15.817], [1.975, 0.801, 14.57], [6.321, 3.492, 11.093], [1.843, 8.238, 11.726], [8.561, 2.498, 12.294], [1.064, 0.587, 16.158], [1.77, 6.367, 11.586], [1.362, 5.497, 15.031], [9.647, 2.344, 15.856], [4.29, 2.764, 16.329], [10.868, 9.135, 18.292]]}, "run_times": ["melt and quench of 2 cells with the learned potential PET-MAD, 64 runs (170 atoms): 3,146 to 6,176 s each on 4 vCPUs (AMD EPYC, Intel Xeon).", "r²SCAN relaxation, 128 runs (170 atoms): 121 to 944 s each on 16 vCPUs (AMD EPYC, Intel Xeon).", "HSE06 single point, 4 runs (170 atoms): 525 to 1,645 s each on 16 vCPUs (AMD EPYC, Intel Xeon)."]}